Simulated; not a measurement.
{"defect": "N in place of O", "place": "2.3 Å into the amorphous SiO₂ from interface 1, the Ga face, (0001), of GaN under SiO₂", "stack": "SiO₂ on the polar faces of GaN", "series": ["N on the O site of amorphous SiO₂ in a stack of SiO₂ on the polar faces of GaN, by its depth at interface 1, the Ga face, (0001), of GaN under SiO₂"], "model": "The clean cell has 266 atoms and is 11.5 × 11.5 Å in the plane. It repeats 12 Å of GaN and 13 Å of amorphous SiO₂, with no vacuum. In the plane the GaN has r²SCAN's lattice constant (a = 3.184 Å). The film is one small, fully bonded network of about 2.3 g/cm³, which stands in for the glass. Interface 1 has 12 Ga–O bonds to the film. Interface 2 has seven N–Si and four N–Ga bonds to the film, with four Ga atoms in the film beside it. Both faces' bonding was chosen by counting electrons, to fill every bond and to offset the crystal's polarisation. The cell has one threefold Ga atom and three threefold O atoms. The cell is one of 48 networks that were annealed by switching bonds under a model of springs, with six H atoms on chosen sorts of site. The learned potential PET-MAD relaxed the lowest, and r²SCAN chose among eight for a low energy, a clean gap, a small field in the channel and a usual density. The cell was aged until 47 anneals and pushes with PET-MAD proposed nothing that r²SCAN put 0.01 eV lower. r²SCAN then relaxed its atoms and its period. A real interface has many local structures, and this is only one.", "method": "Plane-wave PAW DFT in our DFT code, with waves that fade out about a cutoff of 510 eV and end at 561, the one k-point (¼, ¼, ¼) and 0.01 eV of Gaussian smearing. The meta-GGA r²SCAN and the screened hybrid HSE06 each relaxed all the atoms, at a fixed lattice. The learned potential PET-MAD, which knows no charge, relaxed 48 starts near this site and proposed 14 forms. Rough neutral single points, and then the relaxed states' orbitals, suggested which charges could be stable with the Fermi level between about -1.0 and 4.8 eV on HSE06's scale below. No charge past ±4 was tried, nor past ±2 in a cell that differs from the clean one only by an O atom or an added H. This case is an exception, as its search went on to +5. r²SCAN relaxed the likeliest forms, and some that were built by rule, with the charge +5, +3, +2, +1, 0 or −1. In each charge that it held, it also relaxed any new form among the lowest two that another learned potential found from those forms and 32 or more distortions. That search had two rounds, whose starts and forms are counted together, repeats included. The second had more and other distortions, and handed up to twice as many forms to r²SCAN. There were also starts with the guest bonded to nearby O atoms, as nitrite, sulfite or selenite, and with any H of its own as a proton beside it. In the end, in the model of the images, one Gaussian and its dipole were replaced, unless that gave a lower energy, by three Gaussian charges of either sign, at the defect's centre and 4 Å above and below it, which add up to its own and are fitted to the far atoms' potential. The forms were then ranked again. HSE06 relaxed the lowest of them and further starts, with the charge +5, +3, +2, +1, 0 or −1. Each charge's lowest state was then solved again, in every functional, with a free spin and a search for lower electronic states. A charge counts only if it stays at the defect. Its periodic images are removed by this study's own solution of Komsa and Pasquarello's model, with a Gaussian charge and a fitted dipole between layers of calculated permittivity, lined up at the far atoms. As a check, HSE06 relaxed each state again in a cell of twice the area, without that search. A layer's band edges are calculated apart, in the same functional on a k-mesh, and lined up by the potential at its inner atoms. They are the bulk material's, and lack a thin layer's confinement, though a monolayer's are those of the lone sheet. A crystal's have r²SCAN's shift from spin–orbit coupling, which nothing else has, and a glass's lie in the tails of its bands. No energy has vibrations or temperature.", "known_errors": "Against 10 measured levels of dangling bonds at Si and SiC under SiO₂, HSE06 was 0.58 eV off on average (28% of the gap). That failed our check, as it did no better between like cases than predicting no change. On Si its +1/0 levels were on average 0.31 eV too low (28%), and its 0/−1 levels 0.13 eV too high (12%). On SiC those of a C adatom over a second-layer C, which may not be the measured centre, were 2.01 eV too high (62%). On the hollow site, which was tried afterwards, its +1/0 level was 0.43 eV too low (13%), and its 0/−1 level 0.92 eV too high (28%). Against 46 measured levels of main-group defects in bulk crystals, placed in the middle of such stacks' channels, HSE06 gave a value for 43, and was 0.13 eV off on average (7% of the gap). That missed our marks, but beat predicting no change between like cases. Against 24 measured levels of transition metals placed likewise, HSE06 was 0.18 eV off on average (13% of the gap). That passed our check. Against 9 measured levels in insulators, which are less surely assigned, HSE06 gave a value for 7, and was 0.54 eV off on average (8% of the insulator's calculated gap), mostly too low. That missed our marks, but beat predicting no change between like cases. Against 36 measured valence offsets at insulators, HSE06 was 0.73 eV off on average (36% of their size), mostly too low. That missed our marks, but beat predicting no change between like cases. HSE06's isotropic hyperfine couplings were a median of 22% from 9 measured ones. That missed our marks, but beat predicting no change between like cases. This stack's HSE06 barrier for holes from GaN into amorphous SiO₂, at its (0001) face, is 1.16 eV (53%) under the median of 4 laboratories' measurements, which span 1.4 eV. This stack's HSE06 barrier for holes from GaN into amorphous SiO₂, at its (000-1) face, is 1.60 eV (60%) under the median of 2 laboratories' measurements, which span 1.1 eV. This stack's HSE06 barrier for electrons from GaN into amorphous SiO₂, at its (0001) face, is 0.31 eV (11%) over one laboratory's measurement. This stack's HSE06 barrier for electrons from GaN into amorphous SiO₂, at its (000-1) face, is 1.10 eV (52%) over one laboratory's measurement. A 4×4 k-mesh moved r²SCAN's formation energies of seven defects by up to 0.03 eV (about 1%) in a stack on Si that is 12 Å wide, and a Si vacancy's by 0.18 eV (about 5%) in one of 11 Å. The search for forms had one round unless the method says two, and it can miss a lower one, above all in a glass. After one round, a harder search put some charge over 0.1 eV lower in r²SCAN in 18 of 70 random defects, by 0.55 eV on average (19% of those formation energies) and up to 1.3. After two, a third round did so in 8 of 50 others, by 0.47 eV on average (23% of those formation energies) and up to 1.0. A state with fewer than two unpaired electrons had our DFT code's light search for lower electronic states, and its standard one lowered none of 180 such states. In 139 defects, VASP's r²SCAN levels on the same structures differed by 0.02 eV on average (0.8% of the first layer's HSE06 gap).", "notes": ["The defect may have further levels in its own layer's wider gap, since a charge whose orbital lies in the bands of GaN can't be kept on it here."], "conventions": "Edges, levels and orbitals count from each functional's own valence edge of GaN, where that layer comes nearest to the defect. A formation energy has the Fermi level there, and exchanges atoms with N₂ molecules and O₂ molecules. Atoms keep their numbers in the clean stack. The near atoms' places count from the defect's centre, with z across the layers. Each is at its periodic image nearest that, so a bond may cross the cell's edge. An IAO charge is an atom's charge in our DFT code's intrinsic atomic orbitals. A distortion includes any shift of whole layers against each other, which so small a cell can exaggerate.", "the_site_in_the_clean_stack_in_HSE06": {"atoms": [{"atom": "O263", "bonds_angstrom": ["Si 1.622", "Si 1.629"], "bond_angles_degrees": [136.9], "iao_charge": -0.94}]}, "band_edges_eV": {"HSE06": {"GaN": {"valence": 0.0, "conduction": 3.21}, "amorphous SiO₂": {"valence": -1.05, "conduction": 6.42}}, "HISS": {"GaN": {"valence": 0.0, "conduction": 4.06}, "amorphous SiO₂": {"valence": -1.33, "conduction": 7.21}}, "TASK": {"GaN": {"valence": 0.0, "conduction": 3.11}, "amorphous SiO₂": {"valence": -0.93, "conduction": 7.57}}, "r²SCAN": {"GaN": {"valence": 0.0, "conduction": 2.36}, "amorphous SiO₂": {"valence": -0.76, "conduction": 5.6}}, "G₀W₀ from HSE06, in the bulk crystal, on HSE06's scale, with no like correction to the defect's levels": {"known_error": "G₀W₀'s edges aren't shown to be better than the hybrids'. It has no vertex terms or vibrations, its gap of Si is 1.41 eV, or 26% over the 1.12 measured at room temperature, and a start from r²SCAN made seven crystals' gaps 6 to 15% narrower.", "GaN": {"valence": -0.8, "conduction": 3.11}}}, "lowest held charges as the Fermi level rises through the gap of GaN": {"HSE06": ["+3", "+2", "0", "−1"], "HISS": ["+3", "+2", "0", "−1"], "TASK": ["+2", "0", "−1"], "r²SCAN": ["+2", "0", "−1"]}, "charge_transition_levels": [{"charges": "+3/+2", "eV": {"HSE06": 0.42, "HISS": 0.8, "TASK": -0.2, "r²SCAN": -0.15}, "against GaN": {"in the gap": ["HSE06", "HISS"], "under the valence edge": ["TASK", "r²SCAN"]}, "in_HSE06": {"both_charges_can_be_the_lowest": true, "mass_weighted_distortion_angstrom_root_u": 7.2, "note": "The two charges differ in their bonds, so the distortion and any relaxation energy include that rebonding, which may have a barrier.", "from the edges of GaN, eV": {"over_valence": 0.42, "under_conduction": 2.79}, "from the edges of amorphous SiO₂, eV": {"over_valence": 1.47, "under_conduction": 6.0}, "at the fixed atoms of charge +3": {"vertical_level_eV": 2.21, "relaxation_energy_eV": 1.78}, "eV in a cell of twice the area": 0.38}}, {"charges": "+2/+1", "eV": {"HSE06": 1.43, "HISS": 1.5, "TASK": 0.4, "r²SCAN": 0.56}, "against GaN": {"in the gap": ["HSE06", "HISS", "TASK", "r²SCAN"]}, "in_HSE06": {"both_charges_can_be_the_lowest": false, "mass_weighted_distortion_angstrom_root_u": 12.5, "note": "The two charges differ in their bonds, so the distortion and any relaxation energy include that rebonding, which may have a barrier.", "from the edges of GaN, eV": {"over_valence": 1.43, "under_conduction": 1.78}, "from the edges of amorphous SiO₂, eV": {"over_valence": 2.48}, "at the fixed atoms of charge +2": {"vertical_level_eV": 3.43, "relaxation_energy_eV": 2.0}, "eV in a cell of twice the area": 1.48}}, {"charges": "+2/0", "eV": {"HSE06": 0.86, "HISS": 1.13, "TASK": 0.12, "r²SCAN": 0.17}, "against GaN": {"in the gap": ["HSE06", "HISS", "TASK", "r²SCAN"]}, "in_HSE06": {"both_charges_can_be_the_lowest": true, "mass_weighted_distortion_angstrom_root_u": 13.2, "note": "The two charges differ in their bonds, so the distortion and any relaxation energy include that rebonding, which may have a barrier.", "from the edges of GaN, eV": {"over_valence": 0.86, "under_conduction": 2.35}, "from the edges of amorphous SiO₂, eV": {"over_valence": 1.91, "under_conduction": 5.56}, "eV in a cell of twice the area": 0.88}}, {"charges": "+1/0", "eV": {"HSE06": 0.3, "HISS": 0.76, "TASK": -0.17, "r²SCAN": -0.23}, "against GaN": {"in the gap": ["HSE06", "HISS"], "under the valence edge": ["TASK", "r²SCAN"]}, "in_HSE06": {"both_charges_can_be_the_lowest": false, "that without the shift of the whole GaN against the rest": 4.5, "from the edges of GaN, eV": {"over_valence": 0.3, "under_conduction": 2.91}, "from the edges of amorphous SiO₂, eV": {"over_valence": 1.35, "under_conduction": 6.13}, "at the fixed atoms of charge +1": {"vertical_level_eV": 1.92, "relaxation_energy_eV": 1.62}, "eV in a cell of twice the area": 0.29}}, {"charges": "0/−1", "eV": {"HSE06": 1.98, "HISS": 2.74, "TASK": 1.22, "r²SCAN": 1.37}, "against GaN": {"in the gap": ["HSE06", "HISS", "TASK", "r²SCAN"]}, "in_HSE06": {"both_charges_can_be_the_lowest": true, "mass_weighted_distortion_angstrom_root_u": 10.3, "that without the shift of the whole GaN against the rest": 9.2, "note": "The two charges differ in their bonds, so the distortion and any relaxation energy include that rebonding, which may have a barrier.", "from the edges of GaN, eV": {"over_valence": 1.98, "under_conduction": 1.23}, "from the edges of amorphous SiO₂, eV": {"over_valence": 3.03, "under_conduction": 4.44}, "at the fixed atoms of charge 0": {"vertical_level_eV": 3.46, "relaxation_energy_eV": 1.48}, "at the fixed atoms of charge −1": {"vertical_level_eV": 0.24, "relaxation_energy_eV": 1.74}, "eV in a cell of twice the area": 1.95}}], "U = E(q+1) + E(q−1) − 2E(q), in eV, by q": {"+2": {"HSE06": 1.01, "HISS": 0.7, "TASK": 0.6, "r²SCAN": 0.72}, "+1": {"HSE06": -1.13, "HISS": -0.74, "TASK": -0.57, "r²SCAN": -0.79}, "0": {"HSE06": 1.68, "HISS": 1.98, "TASK": 1.39, "r²SCAN": 1.6}}, "charge_states": [{"charge": "+3", "formation_energy_eV": {"HSE06": 3.12, "HISS": 2.35, "r²SCAN": 4.99}, "in_HSE06": {"net_spin_moment_mu_B": 0, "atoms": [{"atom": "N267", "bonds_angstrom": {"O264": 1.193, "Si181": 1.905, "Si178": 1.91}, "bond_angles_degrees": [108.9, 114.8, 135.8], "iao_charge": -0.13}, {"atom": "Ga137", "bonds_angstrom": {"N124": 1.865, "N132": 1.903, "N121": 1.912}, "bond_angles_degrees": [111.6, 114.4, 118.6], "iao_charge": 0.99, "iao_charge_in_the_clean_stack": 0.98}, {"atom": "O151", "bonds_angstrom": {"Si191": 1.604, "Ga140": 1.896}, "bond_angles_degrees": [131.2], "iao_charge": -0.86, "iao_charge_in_the_clean_stack": -0.81}, {"atom": "Ga157", "bonds_angstrom": {"O160": 1.779, "O159": 1.816, "N12": 1.912, "O213": 2.143}, "bond_angles_degrees": [92.3, 98.3, 109.2, 111.2, 118.7, 126.9], "iao_charge": 1.12, "iao_charge_in_the_clean_stack": 1.11}, {"atom": "O158", "bonds_angstrom": {"Si186": 1.625, "Si190": 1.636}, "bond_angles_degrees": [128.9], "iao_charge": -0.9, "iao_charge_in_the_clean_stack": -0.87}, {"atom": "Si181", "bonds_angstrom": {"O261": 1.57, "O245": 1.593, "O265": 1.607, "N267": 1.905}, "bond_angles_degrees": [97.3, 98.1, 105.8, 114.8, 118.6, 120.0], "iao_charge": 1.74, "iao_charge_in_the_clean_stack": 1.84}, {"atom": "O264", "bonds_angstrom": {"N267": 1.193}, "iao_charge": -0.08, "iao_charge_in_the_clean_stack": -0.92}, {"atom": "Si190", "bonds_angstrom": {"O231": 1.615, "O234": 1.628, "O236": 1.63, "O158": 1.636}, "bond_angles_degrees": [106.0, 106.2, 106.5, 111.5, 112.1, 114.5], "iao_charge": 1.84, "iao_charge_in_the_clean_stack": 1.85}], "new_bonds_angstrom": {"Ga157–O213": 2.14, "O158–Si190": 1.64, "Si178–N267": 1.91, "Si181–O261": 1.57, "Si181–N267": 1.91, "Si204–O254": 1.77, "O264–N267": 1.19}, "broken_bonds_angstrom": {"Ga137–O151": 2.53, "Ga157–O158": 2.82, "Si181–O264": 2.55, "Si190–O264": 3.57, "Si204–O261": 2.94}, "largest_move_of_a_host_atom_angstrom": {"within 5 Å": 1.25, "beyond": 0.94}, "localised_orbitals": [{"eV": 1.06, "spin": "both", "filling": 0.0, "share_on_the_near_atoms": 0.99, "largest_shares": {"N267": 0.46, "O264": 0.43}}], "included_correction_for_periodic_images_eV": 1.67, "near_atoms_angstrom": {"N267": [0.16, -0.01, 0.86], "Si178": [-1.22, -1.15, 0.2], "Si181": [1.79, 0.71, 0.19], "O264": [0.08, 0.23, 2.03], "O154": [-1.7, -0.52, -1.17], "O261": [2.02, 0.48, -1.35], "O219": [-0.35, -2.47, 0.16], "O245": [1.64, 2.19, 0.76], "O223": [-2.2, -1.1, 1.44], "O265": [2.78, -0.31, 0.93], "Ga144": [0.51, -1.25, -3.32], "O151": [0.94, 3.15, -1.53], "Si191": [1.01, 3.52, 0.03], "Ga137": [-0.38, 1.88, -3.28], "Ga142": [-2.49, -0.54, -2.89], "N132": [0.9, 0.55, -3.73], "Si204": [4.12, -0.87, 0.19], "N121": [-2.17, 1.27, -3.57], "O231": [2.35, 1.14, 4.33], "N124": [-0.08, 3.64, -3.82], "Ga140": [1.66, 4.02, -3.06], "O234": [0.03, 2.19, 4.87], "O236": [0.49, -0.45, 5.45], "Si190": [1.1, 1.06, 5.35], "O158": [1.54, 1.47, 6.87], "Si186": [0.78, 2.44, 7.93], "O213": [0.01, 1.27, 8.94], "O160": [1.93, -1.5, 8.75], "Ga157": [1.8, 0.17, 9.36], "O159": [3.5, 0.7, 9.05], "N12": [1.46, 0.19, 11.24]}}, "change of HSE06's formation energy in a cell of twice the area, eV": 0.01, "higher_forms_without_the_electronic_search": {"HSE06": [{"eV_higher": 0.42, "net_spin_moment_mu_B": 2, "new_bonds_angstrom": {"Ga157–O213": 2.14, "O158–Si190": 1.64, "Si178–N267": 1.92, "Si181–O261": 1.57, "Si181–N267": 1.89, "Si204–O254": 1.77, "O264–N267": 1.23}, "broken_bonds_angstrom": {"Ga137–O151": 2.55, "Ga157–O158": 2.83, "Si181–O264": 2.59, "Si190–O264": 3.75, "Si204–O261": 2.92}}], "r²SCAN": [{"eV_higher": 0.31, "net_spin_moment_mu_B": 2, "new_bonds_angstrom": {"Ga157–O213": 2.15, "O158–Si190": 1.64, "Si178–N267": 1.91, "Si181–O261": 1.57, "Si181–N267": 1.88, "Si204–O254": 1.77, "O264–N267": 1.24}, "broken_bonds_angstrom": {"Ga137–O151": 2.47, "Ga157–O158": 2.82, "Si181–O264": 2.59, "Si190–O264": 3.72, "Si204–O261": 2.9}}]}}, {"charge": "+2", "formation_energy_eV": {"HSE06": 3.55, "HISS": 3.15, "r²SCAN": 4.84}, "in_HSE06": {"net_spin_moment_mu_B": 1, "atoms": [{"atom": "N267", "bonds_angstrom": {"O264": 1.347, "Si181": 1.733, "Si178": 1.785}, "bond_angles_degrees": [70.2, 114.8, 160.8], "iao_charge": -0.46}, {"atom": "O264", "bonds_angstrom": {"N267": 1.347, "Si181": 1.8}, "bond_angles_degrees": [65.0], "iao_charge": -0.34, "iao_charge_in_the_clean_stack": -0.92}, {"atom": "Ga157", "bonds_angstrom": {"O160": 1.779, "O159": 1.816, "N12": 1.92, "O213": 2.137}, "bond_angles_degrees": [91.9, 98.3, 108.4, 110.6, 119.3, 127.6], "iao_charge": 1.13, "iao_charge_in_the_clean_stack": 1.11}, {"atom": "O158", "bonds_angstrom": {"Si186": 1.621, "Si190": 1.647}, "bond_angles_degrees": [128.8], "iao_charge": -0.9, "iao_charge_in_the_clean_stack": -0.87}, {"atom": "Si190", "bonds_angstrom": {"O231": 1.607, "O234": 1.628, "O236": 1.629, "O158": 1.647}, "bond_angles_degrees": [105.2, 105.5, 107.4, 111.7, 112.2, 114.7], "iao_charge": 1.84, "iao_charge_in_the_clean_stack": 1.85}], "new_bonds_angstrom": {"Ga157–O213": 2.14, "O158–Si190": 1.65, "Si178–N267": 1.79, "Si181–O261": 1.84, "Si181–N267": 1.73, "O264–N267": 1.35}, "broken_bonds_angstrom": {"Ga157–O158": 2.79, "Si190–O264": 3.77}, "largest_move_of_a_host_atom_angstrom": {"within 5 Å": 1.04, "beyond": 1.15}, "hirshfeld_spins": {"N267": 0.45, "O264": 0.45}, "hyperfine_couplings_MHz": [{"atom": "O264", "isotope": "O-17", "isotropic": -41.9, "principal_values": [-210.8, 40.7, 44.3]}, {"atom": "N267", "isotope": "N-14", "isotropic": 24.9, "principal_values": [-3.4, -2.7, 80.8]}, {"atom": "Si181", "isotope": "Si-29", "isotropic": 19.6, "principal_values": [17.5, 19.2, 22.1]}, {"atom": "Si178", "isotope": "Si-29", "isotropic": 15.2, "principal_values": [13.2, 15.9, 16.5]}], "localised_orbitals": [{"eV": -1.06, "spin": "up", "filling": 1.0, "share_on_the_near_atoms": 0.84, "largest_shares": {"N267": 0.41, "O264": 0.31}}, {"eV": 2.74, "spin": "down", "filling": 0.0, "share_on_the_near_atoms": 0.97, "largest_shares": {"N267": 0.44, "O264": 0.41}}], "included_correction_for_periodic_images_eV": 0.77, "near_atoms_angstrom": {"N267": [0.07, 0.04, 0.44], "Si178": [-1.26, -1.13, 0.2], "O264": [0.42, 0.23, 1.72], "Si181": [1.67, 0.7, 0.52], "O154": [-1.95, -0.67, -1.15], "O219": [-0.51, -2.53, 0.17], "O223": [-2.12, -0.97, 1.52], "O261": [2.54, 0.58, -1.1], "O245": [1.7, 2.27, 0.8], "O265": [2.83, -0.32, 1.01], "O151": [0.92, 3.06, -1.54], "Ga144": [0.5, -1.27, -3.32], "Si191": [1.0, 3.51, 0.02], "Ga137": [-0.36, 1.92, -3.16], "N132": [0.93, 0.56, -3.59], "Si204": [3.73, -0.39, -0.34], "Ga142": [-2.51, -0.54, -2.89], "O231": [2.33, 1.1, 4.32], "O234": [0.02, 2.17, 4.89], "O236": [0.48, -0.47, 5.46], "Si190": [1.09, 1.03, 5.34], "O158": [1.54, 1.45, 6.87], "Si186": [0.79, 2.43, 7.92], "O213": [0.01, 1.27, 8.95], "O160": [1.94, -1.5, 8.75], "Ga157": [1.8, 0.17, 9.34], "O159": [3.51, 0.7, 9.06], "N12": [1.46, 0.19, 11.23]}}, "change of HSE06's formation energy in a cell of twice the area, eV": -0.04, "higher_forms_without_the_electronic_search": {"HSE06": [{"eV_higher": 0.19, "net_spin_moment_mu_B": 1, "new_bonds_angstrom": {"Ga157–O213": 2.14, "O158–Si190": 1.65, "Si178–N267": 1.76, "Si181–O261": 1.61, "Si181–N267": 1.74, "Si204–O254": 1.79, "O264–N267": 1.31}, "broken_bonds_angstrom": {"Ga157–O158": 2.82, "Si181–O264": 2.41, "Si190–O264": 3.5, "Si204–O261": 2.85}}], "r²SCAN": [{"eV_higher": 0.15, "net_spin_moment_mu_B": 1, "new_bonds_angstrom": {"Ga157–O213": 2.14, "O158–Si190": 1.65, "Si178–N267": 1.76, "Si181–O261": 1.61, "Si181–N267": 1.74, "Si204–O254": 1.79, "O264–N267": 1.33}, "broken_bonds_angstrom": {"Ga157–O158": 2.81, "Si181–O264": 2.42, "Si190–O264": 3.47, "Si204–O261": 2.84}}]}}, {"charge": "+1", "formation_energy_eV": {"HSE06": 4.97, "HISS": 4.65, "r²SCAN": 5.4}, "in_HSE06": {"net_spin_moment_mu_B": 2, "atoms": [{"atom": "N267", "bonds_angstrom": {"Si181": 1.793, "Si178": 1.798}, "bond_angles_degrees": [154.7], "iao_charge": -0.34}], "new_bonds_angstrom": {"Si178–N267": 1.8, "Si181–N267": 1.79}, "largest_move_of_a_host_atom_angstrom": {"within 5 Å": 0.33, "beyond": 0.14}, "hirshfeld_spins": {"N267": 1.55}, "hyperfine_couplings_MHz": [{"atom": "N267", "isotope": "N-14", "isotropic": 26.7, "principal_values": [-16.7, 47.9, 49.0]}, {"atom": "O264", "isotope": "O-17", "isotropic": -14.5, "principal_values": [-22.6, -11.3, -9.5]}, {"atom": "Si178", "isotope": "Si-29", "isotropic": 21.4, "principal_values": [20.3, 21.9, 22.0]}, {"atom": "Si181", "isotope": "Si-29", "isotropic": 19.2, "principal_values": [18.0, 19.7, 19.8]}], "localised_orbitals": [{"eV": 1.1, "spin": "down", "filling": 0.0, "share_on_the_near_atoms": 0.97, "largest_shares": {"N267": 0.75}}, {"eV": 1.23, "spin": "down", "filling": 0.0, "share_on_the_near_atoms": 0.98, "largest_shares": {"N267": 0.76}}], "included_correction_for_periodic_images_eV": 0.19, "near_atoms_angstrom": {"N267": [-0.01, -0.05, 0.49], "Si178": [-1.35, -1.21, 0.2], "Si181": [1.4, 0.61, 1.38], "O154": [-2.01, -0.71, -1.14], "O219": [-0.45, -2.52, 0.21], "O245": [1.46, 2.15, 0.98], "O265": [2.63, -0.3, 0.97], "O223": [-2.19, -1.04, 1.52], "O261": [2.55, 0.68, -1.32], "O264": [0.84, 0.31, 2.84], "O151": [0.9, 3.01, -1.54], "Si191": [0.96, 3.4, 0.04], "Si204": [3.53, -0.21, -0.41], "Ga144": [0.52, -1.24, -3.35], "Ga137": [-0.33, 1.93, -3.14], "N132": [0.93, 0.58, -3.67], "Ga142": [-2.51, -0.53, -2.91]}}, "change of HSE06's formation energy in a cell of twice the area, eV": 0.01, "higher_forms_without_the_electronic_search": {"r²SCAN": [{"eV_higher": 0.51, "net_spin_moment_mu_B": 0, "new_bonds_angstrom": {"Ga157–O213": 2.14, "O158–Si190": 1.66, "Si178–N267": 1.71, "Si181–N267": 1.69, "O264–N267": 1.65}, "broken_bonds_angstrom": {"Ga157–O158": 2.77, "Si190–O264": 3.33}}, {"eV_higher": 0.65, "net_spin_moment_mu_B": 0, "new_bonds_angstrom": {"Si178–N267": 1.71, "Si181–N267": 1.73}}, {"eV_higher": 0.76, "net_spin_moment_mu_B": 0, "new_bonds_angstrom": {"Si178–N267": 1.72, "Si181–N267": 1.81, "O219–N267": 1.73}}, {"eV_higher": 0.93, "net_spin_moment_mu_B": 0, "new_bonds_angstrom": {"Ga144–O154": 2.14, "O154–N267": 1.65, "Si178–N267": 1.67, "Si181–N267": 1.76}, "broken_bonds_angstrom": {"Ga142–O154": 3.03}}]}}, {"charge": "0", "formation_energy_eV": {"HSE06": 5.27, "HISS": 5.41, "r²SCAN": 5.17}, "in_HSE06": {"net_spin_moment_mu_B": 1, "atoms": [{"atom": "N267", "bonds_angstrom": {"Si178": 1.73, "Si181": 1.732}, "bond_angles_degrees": [129.0], "iao_charge": -0.81}], "new_bonds_angstrom": {"Si178–N267": 1.73, "Si181–N267": 1.73}, "largest_move_of_a_host_atom_angstrom": {"within 5 Å": 0.24, "beyond": 0.04}, "hirshfeld_spins": {"N267": 0.76}, "hyperfine_couplings_MHz": [{"atom": "N267", "isotope": "N-14", "isotropic": 24.4, "principal_values": [-15.8, -14.7, 103.7]}, {"atom": "Si181", "isotope": "Si-29", "isotropic": 37.2, "principal_values": [36.2, 37.3, 38.1]}, {"atom": "Si178", "isotope": "Si-29", "isotropic": 35.3, "principal_values": [34.0, 35.6, 36.3]}, {"atom": "O219", "isotope": "O-17", "isotropic": -17.7, "principal_values": [-34.3, -9.4, -9.2]}], "localised_orbitals": [{"eV": -0.3, "spin": "down", "filling": 1.0, "share_on_the_near_atoms": 0.68, "largest_shares": {"N267": 0.43, "O261": 0.07}}, {"eV": 2.89, "spin": "down", "filling": 0.0, "share_on_the_near_atoms": 0.97, "largest_shares": {"N267": 0.71}}], "included_correction_for_periodic_images_eV": 0.0, "near_atoms_angstrom": {"N267": [0.0, 0.0, 0.0], "Si178": [-1.3, -1.13, 0.16], "Si181": [1.15, 0.51, 1.19], "O219": [-0.49, -2.52, 0.17], "O245": [1.35, 2.11, 0.98], "O154": [-2.31, -0.91, -1.06], "O265": [2.53, -0.31, 0.93], "O223": [-2.08, -0.97, 1.56], "O264": [0.64, 0.24, 2.7], "O261": [2.68, 0.82, -1.32], "O151": [0.84, 2.97, -1.55], "Si191": [0.9, 3.34, 0.05], "Ga144": [0.54, -1.21, -3.25], "Si204": [3.51, -0.17, -0.37], "Ga137": [-0.28, 1.95, -3.01], "N132": [0.95, 0.59, -3.64], "Ga142": [-2.52, -0.54, -2.82]}}, "change of HSE06's formation energy in a cell of twice the area, eV": 0.0}, {"charge": "−1", "formation_energy_eV": {"HSE06": 7.25, "HISS": 8.15, "r²SCAN": 6.54}, "in_HSE06": {"net_spin_moment_mu_B": 0, "atoms": [{"atom": "N267", "bonds_angstrom": {"Si178": 1.733, "Si181": 1.766, "Ga144": 2.209}, "bond_angles_degrees": [107.5, 114.5, 133.8], "iao_charge": -1.06}], "new_bonds_angstrom": {"Ga144–N267": 2.21, "Si178–N267": 1.73, "Si181–N267": 1.77}, "largest_move_of_a_host_atom_angstrom": {"within 5 Å": 0.74, "beyond": 0.43}, "localised_orbitals": [{"eV": 0.78, "spin": "both", "filling": 1.0, "share_on_the_near_atoms": 0.95, "largest_shares": {"N267": 0.65}}], "included_correction_for_periodic_images_eV": 0.15, "near_atoms_angstrom": {"N267": [0.08, -0.39, -0.48], "Si181": [1.08, 0.25, 0.83], "Si178": [-1.33, -1.25, 0.05], "O245": [1.29, 1.88, 0.77], "O264": [0.5, 0.08, 2.39], "O223": [-2.02, -0.79, 1.46], "O265": [2.55, -0.45, 0.87], "Ga144": [0.5, -1.02, -2.56], "O219": [-0.83, -2.76, 0.38], "O154": [-2.48, -1.1, -1.08], "O261": [2.71, 0.7, -1.33], "Si191": [0.86, 3.22, 0.02], "O151": [0.83, 2.97, -1.6], "Si204": [3.57, -0.26, -0.39], "Ga137": [-0.29, 1.99, -3.0], "N132": [0.93, 0.62, -3.57], "Ga142": [-2.54, -0.53, -2.8]}}, "change of HSE06's formation energy in a cell of twice the area, eV": -0.03}], "to_add_to_HSE06's_formation_energies_eV": {"with N from GaN that is in equilibrium with the element Ga": 1.12, "with O from amorphous SiO₂ that is in equilibrium with the element Si": -4.29}, "charges_tried_and_not_held": {"HSE06": {"+5": "the charge or a change of bonds went elsewhere in the stack"}, "r²SCAN": {"+5": "a hole lay in the stack's own filled states, wholly or in part"}}, "agreement_of_the_functionals": {"formation_energies_of_one_sign": "5 of 5"}, "run_times": ["r²SCAN relaxation in our DFT code, 12 runs (266 atoms): 59 to 803 s each on 16 vCPUs (AMD EPYC, Intel Xeon, Intel Xeon 6975P-C).", "search of the defect's forms with the learned potential PET-MAD, 2 runs (266 atoms): 373 to 376 s each on 16 vCPUs (AMD EPYC).", "r²SCAN single point with a search for lower states in our DFT code (266 atoms): 203 s on 16 vCPUs (AMD EPYC).", "r²SCAN rough single points on the proposed forms in our DFT code, 2 runs (266 atoms): 101 to 198 s each on 16 vCPUs (AMD EPYC 9755, Intel Xeon).", "r²SCAN relaxation in our DFT code, 24 runs (266 atoms): 12 to 45 s each on one H100.", "relaxations with a learned potential, and not DFT, 6 runs (266 atoms): 4 to 8 s each on one shared H100.", "r²SCAN single point with a search for lower states in our DFT code, 5 runs (266 atoms): 13 to 34 s each on one H100.", "HSE06 relaxation in our DFT code (266 atoms): 371 s on 16 vCPUs (AMD EPYC).", "HSE06 single point with a search for lower states in our DFT code (266 atoms): 41 s on one H200.", "HSE06 relaxation in our DFT code, 15 runs (266 to 532 atoms): 17 to 104 s each on one H100.", "HSE06 single point with a search for lower states in our DFT code, 10 runs (266 atoms): 41 to 191 s each on one H100.", "HISS single point with a search for lower states in our DFT code, 5 runs (266 atoms): 67 to 412 s each on one H100.", "HISS single point with a search for lower states in our DFT code (266 atoms): 93 s on one H200.", "TASK single point with a search for lower states in our DFT code, 5 runs (266 atoms): 13 to 29 s each on one H100.", "TASK single point with a search for lower states in our DFT code (266 atoms): 142 s on 16 vCPUs (AMD EPYC).", "HSE06 relaxation in our DFT code (532 atoms): 36 s on one H200."]}